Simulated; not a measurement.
{"formula": "MnAl2Sb2(PO4)6", "space_group": "R-3", "property": "infrared spectrum", "method": {"name": "r²SCAN+U (U = 1.7 eV on Mn), from the harmonic vibrations at Γ and the Born charges, with those charges from Berry phases, and with the electronic permittivity in HSE06", "program": "dft", "known_error": "In our tests of r²SCAN on 200 measured infrared and Raman lines of 41 crystals, half of the frequencies were within 1.6% and nine in ten within 7%, soft ones worst, but no intensity was compared with a measurement; none of those tests was on a magnet."}, "notes": ["In our tests HSE06's electronic permittivity was 5% below the measured one in MnO, and 7 to 25% below PBEsol+U's in four oxides.", "By symmetry, the optical modes are 17Ag + 17Eg, seen in Raman spectra alone; and 17Au + 17Eu, seen in infrared spectra alone.", "Only a few kinds of bond are examined in naming a mode's motion, so it may also stretch others.", "The lines are at their harmonic, transverse frequencies. Stability away from Γ wasn't calculated. Intensities are areas, averaged over directions and for a mole of the formula as it's written. A relative one has the largest as 100, and is null where symmetry forbids the line. Brackets give the direction of the field that is absorbed. Only the main shares of the kinetic energy are given.", "The values leave out spin–orbit coupling.", "The remaining notes are on the crystal's structure and ground state.", "In our tests on oxides of divalent Mn or Ni, the gap in r²SCAN with a U was mostly too narrow, by up to 1.8 eV.", "r²SCAN+U can choose the wrong magnetic order, or give one to a crystal that really has none."], "caution": "The crystal's structure or ground state is in some doubt; see the notes after the results.", "values": {"infrared_active_lines": 34, "strongest_line_cm-1": 1012, "its_intensity_km_per_mol": 8653, "total_intensity_km_per_mol": 28713, "highest_polar_longitudinal_frequency_cm-1": 1347, "lines": [{"frequency_cm-1": 57, "symmetry": "Eg", "relative_intensity": null, "raman_active": true, "kinetic_energy": "O 91%", "motion": "turns PO₄ groups"}, {"frequency_cm-1": 97, "symmetry": "Eu (⊥ c)", "relative_intensity": 2, "raman_active": false, "kinetic_energy": "Mn 91%"}, {"frequency_cm-1": 104, "symmetry": "Ag", "relative_intensity": null, "raman_active": true, "kinetic_energy": "O 71%, Sb 29%", "motion": "turns PO₄ groups"}, {"frequency_cm-1": 125, "symmetry": "Eu (⊥ c)", "relative_intensity": 0, "raman_active": false, "kinetic_energy": "O 86%"}, {"frequency_cm-1": 146, "symmetry": "Eg", "relative_intensity": null, "raman_active": true, "kinetic_energy": "O 71%, P 22%", "motion": "shifts PO₄ groups"}, {"frequency_cm-1": 153, "symmetry": "Au (∥ c)", "relative_intensity": 0, "raman_active": false, "kinetic_energy": "Mn 47%, O 29%, Sb 16%"}, {"frequency_cm-1": 160, "symmetry": "Eg", "relative_intensity": null, "raman_active": true, "kinetic_energy": "O 46%, Sb 44%"}, {"frequency_cm-1": 164, "symmetry": "Ag", "relative_intensity": null, "raman_active": true, "kinetic_energy": "O 48%, Sb 35%, P 17%"}, {"frequency_cm-1": 191, "symmetry": "Au (∥ c)", "relative_intensity": 0, "raman_active": false, "kinetic_energy": "O 71%, P 24%", "motion": "shifts PO₄ groups"}, {"frequency_cm-1": 192, "symmetry": "Eu (⊥ c)", "relative_intensity": 2, "raman_active": false, "kinetic_energy": "O 51%, Sb 21%, P 17%"}, {"frequency_cm-1": 201, "symmetry": "Au (∥ c)", "relative_intensity": 2, "raman_active": false, "kinetic_energy": "O 63%, Mn 33%"}, {"frequency_cm-1": 201, "symmetry": "Ag", "relative_intensity": null, "raman_active": true, "kinetic_energy": "O 82%", "motion": "turns PO₄ groups"}, {"frequency_cm-1": 228, "symmetry": "Eg", "relative_intensity": null, "raman_active": true, "kinetic_energy": "O 58%, P 20%"}, {"frequency_cm-1": 232, "symmetry": "Au (∥ c)", "relative_intensity": 0, "raman_active": false, "kinetic_energy": "O 97%", "motion": "turns PO₄ groups"}, {"frequency_cm-1": 233, "symmetry": "Ag", "relative_intensity": null, "raman_active": true, "kinetic_energy": "O 80%, P 17%"}, {"frequency_cm-1": 236, "symmetry": "Eu (⊥ c)", "relative_intensity": 9, "raman_active": false, "kinetic_energy": "O 82%", "motion": "turns PO₄ groups"}, {"frequency_cm-1": 259, "symmetry": "Eg", "relative_intensity": null, "raman_active": true, "kinetic_energy": "O 76%, P 15%"}, {"frequency_cm-1": 273, "symmetry": "Au (∥ c)", "relative_intensity": 6, "raman_active": false, "kinetic_energy": "O 75%, Sb 21%", "motion": "turns PO₄ groups"}, {"frequency_cm-1": 273, "symmetry": "Eu (⊥ c)", "relative_intensity": 1, "raman_active": false, "kinetic_energy": "O 80%"}, {"frequency_cm-1": 290, "symmetry": "Ag", "relative_intensity": null, "raman_active": true, "kinetic_energy": "O 81%, P 18%", "motion": "shifts PO₄ groups"}, {"frequency_cm-1": 291, "symmetry": "Au (∥ c)", "relative_intensity": 0, "raman_active": false, "kinetic_energy": "O 79%"}, {"frequency_cm-1": 300, "symmetry": "Eu (⊥ c)", "relative_intensity": 6, "raman_active": false, "kinetic_energy": "O 84%"}, {"frequency_cm-1": 313, "symmetry": "Ag", "relative_intensity": null, "raman_active": true, "kinetic_energy": "O 46%, Al 24%, Sb 20%"}, {"frequency_cm-1": 320, "symmetry": "Eg", "relative_intensity": null, "raman_active": true, "kinetic_energy": "O 88%", "motion": "turns PO₄ groups"}, {"frequency_cm-1": 343, "symmetry": "Au (∥ c)", "relative_intensity": 0, "raman_active": false, "kinetic_energy": "O 63%, Sb 16%"}, {"frequency_cm-1": 346, "symmetry": "Eu (⊥ c)", "relative_intensity": 0, "raman_active": false, "kinetic_energy": "O 76%"}, {"frequency_cm-1": 361, "symmetry": "Eg", "relative_intensity": null, "raman_active": true, "kinetic_energy": "O 66%"}, {"frequency_cm-1": 368, "symmetry": "Eu (⊥ c)", "relative_intensity": 2, "raman_active": false, "kinetic_energy": "O 92%", "motion": "bends PO₄ groups"}, {"frequency_cm-1": 380, "symmetry": "Ag", "relative_intensity": null, "raman_active": true, "kinetic_energy": "O 77%"}, {"frequency_cm-1": 387, "symmetry": "Ag", "relative_intensity": null, "raman_active": true, "kinetic_energy": "O 68%, Al 21%"}, {"frequency_cm-1": 398, "symmetry": "Au (∥ c)", "relative_intensity": 7, "raman_active": false, "kinetic_energy": "O 82%"}, {"frequency_cm-1": 413, "symmetry": "Eg", "relative_intensity": null, "raman_active": true, "kinetic_energy": "O 72%, Al 19%"}, {"frequency_cm-1": 424, "symmetry": "Eu (⊥ c)", "relative_intensity": 40, "raman_active": false, "kinetic_energy": "O 47%, Al 46%"}, {"frequency_cm-1": 434, "symmetry": "Eg", "relative_intensity": null, "raman_active": true, "kinetic_energy": "O 71%, Al 23%", "motion": "bends PO₄ groups"}, {"frequency_cm-1": 437, "symmetry": "Ag", "relative_intensity": null, "raman_active": true, "kinetic_energy": "O 81%", "motion": "bends PO₄ groups"}, {"frequency_cm-1": 457, "symmetry": "Eu (⊥ c)", "relative_intensity": 0, "raman_active": false, "kinetic_energy": "O 93%", "motion": "bends PO₄ groups"}, {"frequency_cm-1": 459, "symmetry": "Ag", "relative_intensity": null, "raman_active": true, "kinetic_energy": "O 95%", "motion": "bends PO₄ groups"}, {"frequency_cm-1": 475, "symmetry": "Au (∥ c)", "relative_intensity": 6, "raman_active": false, "kinetic_energy": "O 88%", "motion": "bends PO₄ groups"}, {"frequency_cm-1": 475, "symmetry": "Eg", "relative_intensity": null, "raman_active": true, "kinetic_energy": "O 89%", "motion": "bends PO₄ groups"}, {"frequency_cm-1": 490, "symmetry": "Au (∥ c)", "relative_intensity": 10, "raman_active": false, "kinetic_energy": "Al 51%, O 44%", "motion": "stretches Al–O"}, {"frequency_cm-1": 538, "symmetry": "Eg", "relative_intensity": null, "raman_active": true, "kinetic_energy": "O 66%, P 33%", "motion": "bends PO₄ groups"}, {"frequency_cm-1": 543, "symmetry": "Eu (⊥ c)", "relative_intensity": 3, "raman_active": false, "kinetic_energy": "O 63%, P 33%", "motion": "bends PO₄ groups"}, {"frequency_cm-1": 569, "symmetry": "Ag", "relative_intensity": null, "raman_active": true, "kinetic_energy": "O 66%, P 34%", "motion": "bends PO₄ groups"}, {"frequency_cm-1": 574, "symmetry": "Au (∥ c)", "relative_intensity": 0, "raman_active": false, "kinetic_energy": "O 61%, P 38%", "motion": "bends PO₄ groups"}, {"frequency_cm-1": 580, "symmetry": "Au (∥ c)", "relative_intensity": 0, "raman_active": false, "kinetic_energy": "O 48%, P 38%", "motion": "bends PO₄ groups"}, {"frequency_cm-1": 584, "symmetry": "Eu (⊥ c)", "relative_intensity": 3, "raman_active": false, "kinetic_energy": "O 48%, P 39%", "motion": "bends PO₄ groups"}, {"frequency_cm-1": 606, "symmetry": "Ag", "relative_intensity": null, "raman_active": true, "kinetic_energy": "O 47%, P 34%", "motion": "bends PO₄ groups"}, {"frequency_cm-1": 617, "symmetry": "Eg", "relative_intensity": null, "raman_active": true, "kinetic_energy": "O 55%, P 29%", "motion": "bends PO₄ groups"}, {"frequency_cm-1": 625, "symmetry": "Au (∥ c)", "relative_intensity": 7, "raman_active": false, "kinetic_energy": "O 61%, P 38%", "motion": "bends PO₄ groups"}, {"frequency_cm-1": 647, "symmetry": "Eg", "relative_intensity": null, "raman_active": true, "kinetic_energy": "O 58%, P 35%", "motion": "bends PO₄ groups"}, {"frequency_cm-1": 676, "symmetry": "Eu (⊥ c)", "relative_intensity": 4, "raman_active": false, "kinetic_energy": "O 60%, P 31%", "motion": "bends PO₄ groups"}, {"frequency_cm-1": 693, "symmetry": "Ag", "relative_intensity": null, "raman_active": true, "kinetic_energy": "O 61%, P 26%", "motion": "bends PO₄ groups"}, {"frequency_cm-1": 952, "symmetry": "Eg", "relative_intensity": null, "raman_active": true, "kinetic_energy": "O 71%, P 29%", "motion": "stretches P–O antisymmetrically"}, {"frequency_cm-1": 976, "symmetry": "Eu (⊥ c)", "relative_intensity": 12, "raman_active": false, "kinetic_energy": "O 69%, P 31%", "motion": "stretches P–O antisymmetrically"}, {"frequency_cm-1": 994, "symmetry": "Ag", "relative_intensity": null, "raman_active": true, "kinetic_energy": "O 71%, P 29%", "motion": "stretches P–O antisymmetrically"}, {"frequency_cm-1": 1012, "symmetry": "Eu (⊥ c)", "relative_intensity": 100, "raman_active": false, "kinetic_energy": "O 73%, P 26%", "motion": "stretches P–O antisymmetrically"}, {"frequency_cm-1": 1023, "symmetry": "Eg", "relative_intensity": null, "raman_active": true, "kinetic_energy": "O 66%, P 33%", "motion": "stretches P–O antisymmetrically"}, {"frequency_cm-1": 1024, "symmetry": "Au (∥ c)", "relative_intensity": 30, "raman_active": false, "kinetic_energy": "O 79%, P 19%", "motion": "stretches P–O"}, {"frequency_cm-1": 1044, "symmetry": "Eu (⊥ c)", "relative_intensity": 17, "raman_active": false, "kinetic_energy": "O 84%, P 15%", "motion": "stretches P–O"}, {"frequency_cm-1": 1050, "symmetry": "Eg", "relative_intensity": null, "raman_active": true, "kinetic_energy": "O 89%", "motion": "stretches P–O"}, {"frequency_cm-1": 1070, "symmetry": "Ag", "relative_intensity": null, "raman_active": true, "kinetic_energy": "O 97%", "motion": "stretches P–O symmetrically"}, {"frequency_cm-1": 1090, "symmetry": "Au (∥ c)", "relative_intensity": 8, "raman_active": false, "kinetic_energy": "O 83%, P 16%", "motion": "stretches P–O"}, {"frequency_cm-1": 1151, "symmetry": "Au (∥ c)", "relative_intensity": 0, "raman_active": false, "kinetic_energy": "O 71%, P 29%", "motion": "stretches P–O antisymmetrically"}, {"frequency_cm-1": 1158, "symmetry": "Ag", "relative_intensity": null, "raman_active": true, "kinetic_energy": "O 66%, P 34%", "motion": "stretches P–O antisymmetrically"}, {"frequency_cm-1": 1208, "symmetry": "Eg", "relative_intensity": null, "raman_active": true, "kinetic_energy": "O 66%, P 34%", "motion": "stretches P–O antisymmetrically"}, {"frequency_cm-1": 1209, "symmetry": "Eu (⊥ c)", "relative_intensity": 26, "raman_active": false, "kinetic_energy": "O 67%, P 33%", "motion": "stretches P–O antisymmetrically"}, {"frequency_cm-1": 1274, "symmetry": "Ag", "relative_intensity": null, "raman_active": true, "kinetic_energy": "O 64%, P 36%", "motion": "stretches P–O antisymmetrically"}, {"frequency_cm-1": 1297, "symmetry": "Au (∥ c)", "relative_intensity": 24, "raman_active": false, "kinetic_energy": "O 66%, P 34%", "motion": "stretches P–O antisymmetrically"}]}, "structure": {"cell": {"a": 8.32, "c": 21.22}, "sites": [["Mn", "3a", 0, 0, 0], ["Al", "6c", 0, 0, 0.1442], ["Sb", "6c", 0, 0, 0.3579], ["P", "18f", 0.0104, 0.2923, 0.7517], ["O", "18f", 0.0067, 0.1901, 0.8098], ["O", "18f", -0.0145, 0.8187, 0.9157], ["O", "18f", 0.069, 0.2222, 0.6926], ["O", "18f", 0.0734, 0.2174, 0.4106]], "relaxed_in": "r²SCAN+U (U = 1.7 eV on Mn)", "starting_structure": "a calculated one from the Materials Project"}, "ground_state": {"method": "r²SCAN+U", "program": "dft", "energy_above_hull_meV_per_atom": 0, "magnetic_order": "ferromagnetic", "kind_of_order_is_decided_in_this_method": false}, "notes_on_the_results": {"notes": ["The Born charges, as means over directions and each element's atoms, are 2.55 for Mn, 3.55 for Al, 4.85 for Sb, 3.72 for P and −1.74 for O. A line's dipole needn't follow from the mean Born charges, since their principal values run from −3.19 to −0.96 for O.", "The remaining notes are on the crystal's structure and ground state.", "The magnetic order is undecided, since the lowest states are too close to rank with confidence. The spins lie 8.3 Å or more apart and hardly couple, so they would be paramagnetic at all but the lowest temperatures."]}, "run_times": {"this_property": ["r²SCAN+U finite-difference Γ-point phonons with their ground state (35 atoms, 3×3×3 k-mesh, spin-polarised): 8.3 min on 16 vCPUs (Intel Xeon).", "r²SCAN+U single point with Berry-phase polarisation, 36 runs (35 atoms, 3×3×3 k-mesh, spin-polarised): 6 to 31 s each on 16 vCPUs, summing to 12 min.", "HSE06 single point (35 atoms, 9 k-points, spin-polarised): 23 s on 16 vCPUs (AMD EPYC).", "HSE06 DFPT permittivity and Born charges with their ground state (35 atoms, 9 k-points, further k-points of its own for the field's response, spin-polarised): 3.0 min on 32 vCPUs (AMD EPYC).", "Together these used 7.0 vCPU-hours."]}}